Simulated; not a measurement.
{"defect": "a dangling bond on Ge, backed by three Ge", "passivant": "H", "place": "1.0 Å into the Ge from interface 2, Ge(001) under SiO₂", "stack": "SiO₂ on Ge(001)", "series": ["one dangling bond's passivants (at H99, a dangling bond on Ge, backed by three Ge) in a stack of SiO₂ on Ge(001), by the passivant", "H on the dangling bonds in a stack of SiO₂ on Ge(001)"], "model": "The clean cell has 201 atoms and is 11.4 × 11.4 Å in the plane. It repeats 17 Å of Ge and 12 Å of amorphous SiO₂, with no vacuum. In the plane the Ge has r²SCAN's lattice constant (a = 5.677 Å). The film is one small, fully bonded network of about 2.2 g/cm³, which stands in for the glass. The channel's atoms with one, two and three bonds to O number 2, 5 and 0 at interface 1, and 2, 6 and 0 at interface 2. The cell is one of 48 networks that were annealed by switching bonds under a model of springs, with four H atoms on chosen sorts of site. The learned potential PET-MAD relaxed the lowest, and r²SCAN chose among eight for a low energy, a clean gap, a small field in the channel and a usual density. The cell was aged until 47 anneals and pushes with PET-MAD proposed nothing that r²SCAN put 0.01 eV lower. r²SCAN then relaxed its atoms and its period. A real interface has many local structures, and this is only one.", "method": "Plane-wave PAW DFT in our DFT code, with waves that fade out about a cutoff of 510 eV and end at 561, the one k-point (¼, ¼, ¼) and 0.01 eV of Gaussian smearing. The meta-GGA r²SCAN and the screened hybrid HSE06 each relaxed all the atoms, at a fixed lattice. The learned potential PET-MAD, which knows no charge, relaxed 10 starts of the bare defect and 12 with the passivant, and proposed their forms. Rough neutral single points, and then the relaxed states' orbitals, suggested which charges could be stable with the Fermi level between about -1.6 and 2.5 eV on HSE06's scale below. No charge past ±4 was tried, nor past ±2 in a cell that differs from the clean one only by an O atom or an added H. r²SCAN relaxed the likeliest forms, and any that were built by rule, with the charge +1, 0 or −1 when bare and 0 with the passivant. In each charge that the passivated one held, it also relaxed any new form among the lowest two that another learned potential found from those forms and 32 or more distortions. HSE06 relaxed the lowest of them, and further starts. Each charge's lowest state was then solved again with a free spin and a search for lower electronic states. A charge counts only if it stays at the defect, and its periodic images are removed by this study's own solution of Komsa and Pasquarello's model for layered dielectrics. The single points are only of the charges that HSE06 holds. So small a cell can't show a shallow level. A layer's band edges are calculated apart, in the same functional on a k-mesh, and lined up by the potential at its inner atoms. They are the bulk material's, and lack a thin layer's confinement, though a monolayer's are those of the lone sheet. A crystal's have r²SCAN's shift from spin–orbit coupling, which nothing else has, and a glass's lie in the tails of its bands. No energy has vibrations or temperature.", "known_errors": "Against 10 measured activation energies of H₂'s reaction with dangling bonds and of the H's loss, with zero-point terms, HSE06 was 0.35 eV off on average (16% of their size). That missed our marks, but beat predicting no change between like cases. The others' mean misses were: HISS 0.36 eV (17%), r²SCAN 0.39 eV (18%). At the Si and Ge of a channel, its barriers counted from H₂ in the gas were on average 0.33 eV too low (21%), and its energies to free an H atom 0.48 eV too high (18%). Some of the measured barriers count from H₂ dissolved in the oxide, which could move that first error by 0.1 eV (6%) either way. Those are all in Si, SiGe, SiC or SiO₂, and no other material's, passivant's or step's energy was checked. r²SCAN's anharmonic X–H stretches were on average 2.6% from 12 measured ones, some of them on free surfaces. That failed our check, as it did no better between like cases than predicting no change. Against 10 measured levels of dangling bonds at Si and SiC under SiO₂, HSE06 was 0.58 eV off on average (28% of the gap). That failed our check, as it did no better between like cases than predicting no change. On Si its +1/0 levels were on average 0.31 eV too low (28%), and its 0/−1 levels 0.13 eV too high (12%). On SiC those of a C adatom over a second-layer C, which may not be the measured centre, were 2.01 eV too high (62%). Against 46 measured levels of main-group defects in bulk crystals, placed in the middle of such stacks' channels, HSE06 gave a value for 43, and was 0.13 eV off on average (7% of the gap). That missed our marks, but beat predicting no change between like cases. Against 24 measured levels of transition metals placed likewise, HSE06 was 0.18 eV off on average (13% of the gap). That passed our check. Against 9 measured levels in insulators, which are less surely assigned, HSE06 gave a value for 7, and was 0.54 eV off on average (8% of the insulator's calculated gap), mostly too low. That missed our marks, but beat predicting no change between like cases. Against 36 measured valence offsets at insulators, HSE06 was 0.73 eV off on average (36% of their size), mostly too low. That missed our marks, but beat predicting no change between like cases. HSE06's isotropic hyperfine couplings were a median of 22% from 9 measured ones. That missed our marks, but beat predicting no change between like cases. A 4×4 k-mesh moved r²SCAN's formation energies of seven defects by up to 0.03 eV (about 1%) in a stack on Si that is 12 Å wide, and a Si vacancy's by 0.18 eV (about 5%) in one of 11 Å. The search for forms had one round unless the method says two, and it can miss a lower one, above all in a glass. After one round, a harder search put some charge over 0.1 eV lower in r²SCAN in 18 of 70 random defects, by 0.55 eV on average (19% of those formation energies) and up to 1.3. After two, a third round did so in 8 of 50 others, by 0.47 eV on average (23% of those formation energies) and up to 1.0. A state with fewer than two unpaired electrons had our DFT code's light search for lower electronic states, and its standard one lowered none of 180 such states. In 139 defects, VASP's r²SCAN levels on the same structures differed by 0.02 eV on average (0.8% of the first layer's HSE06 gap). In 73 cases drawn at random, a wider search from another seed found a passivated form over 0.1 eV lower in r²SCAN for 21, by up to 3.44 eV (74% of its binding energy). In 69 cases, VASP's r²SCAN binding energy on the same structures differed by 0.03 eV on average (0.5%).", "notes": ["The passivated site is the clean stack's own, which was built round this H.", "In each charge the search preferred forms in which the passivant stays as a cap on that atom. One with other bonds can be lower.", "The lone interstitial: In HSE06's charge +1 it brings the new bonds Ge49–H202 and Ge58–H202. In HSE06's charge −1 it brings the new bond Ge58–H202.", "Bare: At a level outside the gap of Ge, one of the two charges would in time give its carrier to those bands. It stays at the defect here, since this thin cell's gap is wider or its own atoms hold it.", "With the passivant: No other charge was run, as no form had an orbital at the defect that could take one in that range. This cell can't show a shallow level."], "conventions": "Edges, levels and orbitals count from each functional's own valence edge of Ge, where that layer comes nearest to the bare defect, though a lone interstitial inside that layer counts from the edge at its own place. A built-in field makes that edge vary with depth, which moves any energy that changes the charge. A binding energy is what it takes to remove the passivant, and a reaction energy is negative where passivation gives energy off. An energy at an edge or at mid-gap has the Fermi level there in Ge, and each defect in its lowest held charge. Atoms keep their numbers in the clean stack, added ones follow those, and z runs across the layers. Each near atom is at its periodic image nearest the defect, so a bond may cross the cell's edge. An IAO charge is an atom's charge in our DFT code's intrinsic atomic orbitals.", "band_edges_eV": {"HSE06": {"Ge": {"valence": 0.0, "conduction": 0.67}, "amorphous SiO₂": {"valence": -3.76, "conduction": 3.71}}, "HISS": {"Ge": {"valence": 0.0, "conduction": 0.93}, "amorphous SiO₂": {"valence": -4.27, "conduction": 4.27}}, "TASK": {"Ge": {"valence": 0.0, "conduction": 0.73}, "amorphous SiO₂": {"valence": -3.4, "conduction": 5.09}}, "r²SCAN": {"Ge": {"valence": 0.0, "conduction": 0.26}, "amorphous SiO₂": {"valence": -3.08, "conduction": 3.28}}, "G₀W₀ from HSE06, in the bulk crystal, on HSE06's scale, with no like correction to the defect's levels": {"known_error": "G₀W₀'s edges aren't shown to be better than the hybrids'.", "Ge": {"valence": -0.51, "conduction": 0.27}}}, "binding_energy_eV": {"against a free H atom": {"with both in charge 0": {"HSE06": 3.09, "HISS": 3.2, "r²SCAN": 3.11}, "at the valence edge": {"HSE06": 3.02, "HISS": 3.2, "r²SCAN": 2.85}, "at mid-gap": {"HSE06": 2.69, "HISS": 2.93, "r²SCAN": 2.72}, "at the conduction edge": {"HSE06": 2.36, "HISS": 2.47, "r²SCAN": 2.58}}, "against interstitial H, as found at one place 7.0 Å into the Ge": {"at the valence edge, where HSE06 gives that the charge +1": {"HSE06": 1.99, "r²SCAN": 1.87}, "at mid-gap, where HSE06 gives that the charge +1": {"HSE06": 1.99, "r²SCAN": 1.87}, "at the conduction edge, where HSE06 gives that the charge −1": {"HSE06": 1.37, "r²SCAN": 1.71}}}, "reaction_energy_at_mid-gap_eV": {"exchanging atoms with H₂ molecules": {"HSE06": -0.42, "HISS": -0.67, "r²SCAN": -0.38}}, "effect on the gap of Ge": {"bare, it has the charge −1 across the gap, as a fixed charge or an ionised acceptor; with the passivant, it is neutral across the gap": ["HSE06", "r²SCAN"], "bare, it has a deep level in the gap; with the passivant, it is neutral across the gap": ["HISS"]}, "lowest_held_charges_as_the_Fermi_level_rises_through_that_gap": {"bare": {"HSE06": ["−1"], "HISS": ["0", "−1"], "TASK": ["−1"], "r²SCAN": ["−1"]}, "passivated": {"HSE06": ["0"], "HISS": ["0"], "r²SCAN": ["0"]}}, "charge_transition_levels_eV": {"bare": {"+1/0": {"HSE06": -0.45, "HISS": -0.37, "TASK": -0.73}, "0/−1": {"HSE06": -0.07, "HISS": 0.2, "TASK": -0.19, "r²SCAN": -0.26}}, "passivated": "No deep level was found."}, "agreement_of_the_functionals": {"spread_of_the_binding_energy_at_mid-gap": "0.24 eV, or 9% of HSE06's binding energy", "all_give_the_reaction_with_the_elements_one_sign": true, "all_give_one_effect_on_the_gap": false}, "bare_at_mid-gap_in_HSE06": [{"charge": "−1", "net_spin_moment_mu_B": 0, "atoms": [{"atom": "Ge2", "bonds_angstrom": {"Ge12": 2.531, "Ge13": 2.533, "Ge1": 2.551}, "bond_angles_degrees": [88.8, 91.6, 94.1], "iao_charge": -0.04, "iao_charge_in_the_clean_stack": 0.09}], "largest_move_of_a_host_atom_angstrom": {"within 5 Å": 0.5, "beyond": 0.03}, "localised_orbitals": [{"eV": -0.39, "spin": "both", "filling": 1.0, "share_on_the_near_atoms": 0.62, "largest_shares": {"Ge2": 0.26, "Ge12": 0.09, "Ge1": 0.06, "Ge17": 0.05}}], "included_correction_for_periodic_images_eV": 0.03}], "passivated_in_HSE06": [{"charge": "0", "net_spin_moment_mu_B": 0, "atoms": [{"atom": "Ge2", "bonds_angstrom": {"H99": 1.522, "Ge12": 2.438, "Ge13": 2.441, "Ge1": 2.471}, "bond_angles_degrees": [100.9, 105.7, 106.0, 110.3, 115.4, 117.0], "iao_charge": 0.09, "iao_charge_in_the_clean_stack": 0.09}, {"atom": "H99", "bonds_angstrom": {"Ge2": 1.522}, "iao_charge": 0.01, "iao_charge_in_the_clean_stack": 0.01}], "distances_across_the_defect_angstrom": {"Ge2–H99": 1.52}, "largest_move_of_a_host_atom_angstrom": {"within 5 Å": 0.0, "beyond": 0.0}, "included_correction_for_periodic_images_eV": 0.0, "near_atoms_angstrom": {"H99": [0.18, 0.18, -0.72], "Ge2": [-0.18, -0.18, 0.72], "Ge1": [-1.82, -2.02, 0.77], "Ge13": [1.64, -1.14, 2.04], "Ge12": [-1.12, 1.6, 2.09], "O156": [2.27, -0.01, -2.13], "O165": [2.19, 2.3, -0.89], "O191": [-2.07, -2.61, -0.9], "Si116": [2.79, 1.53, -2.19], "O187": [-1.69, 3.46, -0.55], "Ge5": [2.87, -2.75, 0.71], "O148": [3.45, -1.99, -0.76], "Ge3": [-2.69, 2.93, 0.81], "Si122": [3.13, -1.39, -2.21], "Ge17": [-2.5, 0.25, 3.55], "Ge9": [-3.77, -1.12, 1.97], "Ge18": [0.4, -2.6, 3.55], "Ge10": [-0.97, -3.93, 2.04], "O135": [2.39, 2.27, -3.59]}}], "hydrogen's_vibrations_in_r²SCAN": {"charge": "0", "stretches_with_only_that_bond's_atoms_moving_per_cm": [{"bond": "Ge2–H99", "length_angstrom": 1.52, "with_H": {"harmonic": 2157, "anharmonic_fundamental": 2091}, "with_D": {"harmonic": 1536, "anharmonic_fundamental": 1503}}], "harmonic_modes_of_its_H_with_all_other_atoms_held_per_cm": [524, 538, 2143], "their_zero_point_energy_eV": {"H": 0.199, "D": 0.141}}, "run_times": ["r²SCAN relaxation in our DFT code, 35 runs (200 to 202 atoms): 65 to 635 s each on 16 vCPUs (AMD EPYC, AMD EPYC 9755, AMD EPYC 9R45, Intel Xeon, Intel Xeon 6975P-C).", "search of the defect's forms with the learned potential PET-MAD, 4 runs (200 to 202 atoms): 159 to 269 s each on 16 vCPUs (AMD EPYC).", "r²SCAN single point with a search for lower states in our DFT code, 7 runs (200 to 202 atoms): 143 to 627 s each on 16 vCPUs (AMD EPYC, Intel Xeon, Intel Xeon Platinum 8488C).", "r²SCAN rough single points on the proposed forms in our DFT code, 7 runs (200 to 202 atoms): 51 to 183 s each on 16 vCPUs (AMD EPYC, AMD EPYC 9755, Intel Xeon, Intel Xeon 6975P-C).", "HSE06 relaxation in our DFT code, 6 runs (200 to 202 atoms): 404 to 1,610 s each on 16 vCPUs (AMD EPYC, Intel Xeon, Intel Xeon 6975P-C).", "HSE06 single point with a search for lower states in our DFT code (201 atoms): 45 s on one H200.", "HSE06 relaxation in our DFT code, 2 runs (200 to 202 atoms): 596 to 601 s each on 32 vCPUs (Intel Xeon).", "HSE06 relaxation in our DFT code (200 atoms): 27 s on one H100.", "HSE06 single point with a search for lower states in our DFT code, 3 runs (200 atoms): 42 to 44 s each on one H100.", "HISS single point with a search for lower states in our DFT code, 4 runs (200 to 201 atoms): 902 to 2,052 s each on 32 vCPUs (AMD EPYC, Intel Xeon).", "HISS single point with a search for lower states in our DFT code (201 atoms): 64 s on one H200.", "TASK single point with a search for lower states in our DFT code, 4 runs (200 to 201 atoms): 155 to 1,086 s each on 16 vCPUs (AMD EPYC, Intel Xeon).", "relaxations with a learned potential, and not DFT, 7 runs (201 to 202 atoms): 4 to 13 s each on one shared H100.", "HSE06 single point with a search for lower states in our DFT code, 4 runs (201 to 202 atoms): 923 to 1,438 s each on 32 vCPUs (AMD EPYC 9755, Intel Xeon).", "r²SCAN displacements of hydrogen in our DFT code (201 atoms): 1,022 s on 16 vCPUs (Intel Xeon)."]}